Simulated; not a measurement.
{"formula": "Cr2MnFeN", "space_group": "P4/mmm", "property": "electric field gradients and quadrupole couplings", "method": {"name": "r²SCAN", "program": "dft", "known_error": "In our tests on 74 crystals, none a known magnet or with a U, 83 quadrupole couplings lay typically 10% from the measured ones, but small ones can be far off, and in four salts with nearly degenerate d orbitals Fe's Mössbauer splittings were mostly 1.6 to 3 times too large."}, "notes": ["The gradients are for atoms at rest. Vzz is the tensor's principal value of largest size. A coupling is the size of eQVzz/h, for the isotope's tabulated quadrupole moment Q (Stone, IAEA, INDC(NDS)-0833, 2021).", "The gradients are those of the magnetic state, whose order, uneven filling of the orbitals or slight distortion can give a site a gradient or an asymmetry that the structure's symmetry forbids. Where it makes a site's atoms differ, the largest is given. An NQR line leaves out the hyperfine field of that order, which would split it.", "The remaining notes are on the crystal's structure and ground state.", "r²SCAN can give a metal moments that are too large, or that the real one lacks, and can choose the wrong order.", "r²SCAN puts the magnetic metals Cr, Fe and Co too low in energy beside many of their compounds, so this crystal's energy above the hull may be too high."], "caution": "Some of these results are doubtful; see the notes after them.", "structure": {"cell": {"a": 3.871, "c": 3.862}, "sites": [["Cr", "2e", 0, 0.5, 0.5], ["Mn", "1a", 0, 0, 0], ["Fe", "1c", 0.5, 0.5, 0], ["N", "1d", 0.5, 0.5, 0.5]], "relaxed_in": "r²SCAN", "starting_structure": "a calculated one from the Alexandria database"}, "values": {"sites": {"Cr": {"Vzz_1e21_V_per_m2": -4.77, "asymmetry": 0.9, "isotope": "53Cr", "quadrupole_coupling_size_MHz": 17.3, "highest_NQR_line_MHz": 9.74}, "Mn": {"Vzz_1e21_V_per_m2": 1.05, "asymmetry": 0.0, "Vzz_axis": "along c", "isotope": "55Mn", "quadrupole_coupling_size_MHz": 8.36, "highest_NQR_line_MHz": 2.51}, "Fe": {"Vzz_1e21_V_per_m2": -0.96, "asymmetry": 0.0}, "N": {"Vzz_1e21_V_per_m2": 1.68, "asymmetry": 0.0, "isotope": "14N", "quadrupole_coupling_size_MHz": 0.829, "highest_NQR_line_MHz": 0.622}}}, "ground_state": {"method": "r²SCAN", "program": "dft", "energy_above_hull_meV_per_atom": 163, "magnetic_order": "ferrimagnetic"}, "notes_on_the_results": {"notes": ["At Mn, a coarser mesh of k-points changes the gradient by 6%.", "By Löwdin's projections, Mn's d orbitals hold 5.54 electrons, and dxy + dx²−y² − (dxz + dyz)/2 − dz² is +0.09, with z along the axis of Vzz. These counts move charge from anions to cations, so they compare only between sites with like neighbours, and to about 0.03 electron. A positive imbalance makes Vzz more positive, but uneven p orbitals, which aren't counted, often outweigh it.", "At Cr, Fe and N, a coarser mesh of k-points may change the gradient by up to a quarter, or by 0.04 × 10²¹ V/m² where it is small.", "Where the asymmetry is near 1, Vzz's sign and axis say little."]}, "run_times": {"this_property": ["r²SCAN single point with electric field gradients (5 atoms, 6,750 k-points, spin-polarised): 52 s on 16 vCPUs (AMD EPYC).", "r²SCAN single point with electric field gradients (5 atoms, 3,168 k-points, spin-polarised): 73 s on 4 vCPUs (AMD EPYC).", "r²SCAN single point (5 atoms, 1,458 k-points, spin-polarised): 48 s on 4 vCPUs (AMD EPYC).", "Together these used 22 vCPU-minutes."]}}